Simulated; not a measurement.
{"formula": "SrLu2O4", "space_group": "Pnma", "property": "relaxed structure and formation energy", "method": {"name": "r²SCAN", "program": "dft", "known_error": "On oxides and halides in our tests, it missed measured formation enthalpies by 0.07 eV per atom and volumes by 1% on average. Its competing phases and elements may have used one too. Put on one zero, their energies agreed within 0.13 meV per atom in nine of ten, but about one magnetic run in fifty ended in another state."}, "notes": ["A learned potential took the relaxation's first steps, and DFT finished it. No distortion of lower symmetry was looked for, except any that an order of spins or orbitals brings, so the crystal may be unstable against one.", "The hull is built from a list of measured and predicted phases of these elements, in the same method. Most of those were relaxed by a learned potential and then loosely by DFT, which in a few left the potential's cell as it was.", "A label such as Lu1 counts that element's sites, in the structure's order.", "The formation energy is relative to fcc Sr (ferromagnetic in r²SCAN, unlike the real metal; the moments lower that metal by about 8 meV per Sr atom), hcp Lu (ferromagnetic in r²SCAN, unlike the real metal; the moments lower that metal by about 25 meV per Lu atom) and O₂ molecules.", "The relaxed crystal is itself among the listed phases, one from the Materials Project.", "The gap in r²SCAN is typically 20 to 30% too narrow, by our tests."], "caution": "Some of these results are doubtful; see the notes after them.", "structure": {"cell": {"a": 9.965, "b": 3.331, "c": 11.73}, "sites": [["Sr", "4c", 0.2462, 0.25, 0.1508], ["Lu", "4c", 0.0739, 0.25, 0.3883], ["Lu", "4c", 0.0786, 0.25, 0.8912], ["O", "4c", 0.0757, 0.25, 0.5762], ["O", "4c", 0.2902, 0.25, 0.8306], ["O", "4c", 0.3776, 0.25, 0.521], ["O", "4c", 0.4816, 0.25, 0.2832]], "relaxed_in": "r²SCAN", "before_relaxation": {"source": "a calculated one from the Open Quantum Materials Database", "space_group": "Pnma", "cell": {"a": 9.902, "b": 3.32, "c": 11.665}, "sites": [["Sr", "4c", 0.2469, 0.25, 0.1508], ["Lu", "4c", 0.0748, 0.25, 0.3883], ["Lu", "4c", 0.078, 0.25, 0.8908], ["O", "4c", 0.0744, 0.25, 0.5762], ["O", "4c", 0.2899, 0.25, 0.8304], ["O", "4c", 0.3773, 0.25, 0.5198], ["O", "4c", 0.4818, 0.25, 0.2828]]}}, "values": {"formation_energy_eV_per_atom": -3.634, "energy_above_hull_meV_per_atom": 0, "cohesive_energy_eV_per_atom": 6.75, "band_gap_eV": 4.07, "gap_is_direct": true, "least_direct_gap_eV": 4.07, "density_g_per_cm3": 8.56, "volume_Å3_per_atom": 13.91, "magnetic_order": "none", "dimensions_of_bonding": 3, "is_polar": false, "nearest_neighbours_Å": {"Lu–O": 2.18, "Sr–O": 2.57}, "neighbours": {"Sr": "8 O at 2.57 to 2.81 Å", "Lu1 and Lu2": "6 O at 2.18 to 2.30 Å [LuO₆ octahedron, angles 80 to 107°]", "O1 and O2": "3 Lu at 2.21 to 2.27 Å and 2 Sr at 2.59 to 2.71 Å", "O3": "3 Lu (1 at 2.25 and 2 at 2.30 Å) and 2 Sr at 2.57 Å", "O4": "3 Lu (2 at 2.18 and 1 at 2.21 Å) and 2 Sr at 2.75 and 2.81 Å"}, "shortest_distances_of_other_pairs_Å": {"Sr–Lu": 3.27, "Sr–Sr": 3.33, "Lu–Lu": 3.33}, "lowest_mixture_of_other_formulas": [{"formula": "Lu2O3", "space_group": "Ia-3", "share_of_atoms": 0.714, "formation_energy_eV_per_atom": -3.86, "structure_is_from": "the Materials Project"}, {"formula": "SrO", "space_group": "Fm-3m", "share_of_atoms": 0.286, "formation_energy_eV_per_atom": -2.976, "structure_is_from": "the Materials Project"}], "energy_above_that_mixture_meV_per_atom": -26}, "notes_on_the_results": {"notes": ["Through its 8 O, Sr shares faces with 2 Sr and 2 Lu, edges with 5 Lu, and corners with 2 Sr and 8 Lu. Through its 6 O, Lu1 shares faces with 2 Sr, edges with 4 Lu, and corners with 6 Sr and 4 Lu (Lu–O–Lu 118 to 130°). Through its 6 O, Lu2 shares edges with 5 Sr and 4 Lu, and corners with 2 Sr and 4 Lu (Lu–O–Lu 118 to 130°).", "Learned potentials relaxed some other structures of this formula and put them higher, and DFT didn't calculate them, so one may still be lower. The nearest are in space groups Cmcm and Fd-3m, and are estimated to lie about 35 and 40 meV per atom higher.", "No moments survive from a start with parallel spins.", "The band gap is direct, at Γ."]}, "run_times": {"relaxation_and_ground_state": ["The learned potential PET-MAD, first guess at the structure, which DFT may not use (28 atoms): 12 s on 4 vCPUs (AMD EPYC).", "r²SCAN single point (28 atoms, 24 k-points, spin-polarised): 27 s on 4 vCPUs (AMD EPYC).", "r²SCAN single point (28 atoms, 108 k-points): 18 s on 16 vCPUs (AMD EPYC).", "r²SCAN relaxation (28 atoms, 24 k-points, 5 steps): 13 s on 16 vCPUs (AMD EPYC).", "r²SCAN single point with band energies (28 atoms, 24 k-points, bands at 66 k-points): 18 s on 16 vCPUs (AMD EPYC).", "r²SCAN single point with band energies (28 atoms, 24 k-points, bands at 4 k-points): 20 s on 4 vCPUs (AMD EPYC).", "Together these used 17 vCPU-minutes."]}}